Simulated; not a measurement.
{"formula": "Ti2CoNiIr2Al2", "space_group": "P-4m2", "property": "plasma frequency and Fermi velocity", "method": {"name": "r²SCAN", "program": "The DFT code and BoltzTraP2 26.3.1", "known_error": "In our tests on 28 metals, its plasma frequencies missed the measured ones by 13% in the median and were mostly too high, most of all in the magnets Fe and FeSn, at 1.7 and 2.6 times the measured."}, "notes": ["BoltzTraP2 interpolated the bands from 105 irreducible k-points. The sums over the Fermi surface are at 300 K, without spin–orbit coupling. The plasma frequency is Drude's, unscreened. All electrons are taken to have one mean free path λ, which isn't calculated. Correlations that make electrons heavier are left out.", "These are the figures of the magnetic order that is given, and can change much with that order.", "The remaining notes are on the crystal's structure and ground state.", "r²SCAN can give a metal moments that are too large, or that the real one lacks, and can choose the wrong order."], "structure": {"cell": {"a": 4.24, "c": 6.002}, "sites": [["Ti", "2g", 0, 0.5, 0.2487], ["Co", "1a", 0, 0, 0], ["Ni", "1c", 0.5, 0.5, 0.5], ["Ir", "1b", 0.5, 0.5, 0], ["Ir", "1d", 0, 0, 0.5], ["Al", "2g", 0, 0.5, 0.7502]], "relaxed_in": "r²SCAN", "starting_structure": "a calculated one from the Open Quantum Materials Database"}, "values": {"plasma_frequency_eV": 3.65, "rms_fermi_velocity_1e5_m_per_s": 3.91, "resistivity_times_mean_free_path_1e-16_ohm_m2": 14.6, "lowest_plasma_frequency_eV": 3.64, "highest_plasma_frequency_eV": 3.66, "resistivity_times_mean_free_path_along_best_axis_1e-16_ohm_m2": 14.5, "resistivity_times_mean_free_path_along_worst_axis_1e-16_ohm_m2": 14.8}, "ground_state": {"method": "r²SCAN", "program": "dft", "energy_above_hull_meV_per_atom": 0, "magnetic_order": "antiferromagnetic"}, "notes_on_the_results": {"notes": ["The plasma frequency is 3.64 eV in the ab plane and 3.66 along c, with a root mean square of 3.65. On their own k-mesh, these sums have 0.45 states per eV and atom at the Fermi level.", "The resistivity times λ is 14.5 × 10⁻¹⁶ Ω m² in the ab plane and 14.8 along c, with a harmonic mean of 14.6."]}, "run_times": {"this_property": ["r²SCAN single point with band energies, 3 runs (16 atoms, 392 k-points, spin-polarised): from 37 s (bands at 45 k-points) to 89 s (bands at 320 k-points) on 16 vCPUs (AMD EPYC), summing to 2.9 min.", "BoltzTraP2, band interpolation and Boltzmann transport, 2 runs (16 atoms, 12 bands): 5 s (45 irreducible k-points) and 5 s (105 irreducible k-points) on 4 vCPUs (AMD EPYC).", "Together these used 46 vCPU-minutes."]}}